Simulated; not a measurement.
{"formula": "Sr2Ge2Bi", "space_group": "Cmmm", "property": "relaxed structure and formation energy", "method": {"name": "r²SCAN+rVV10", "program": "dft", "known_error": "On compounds with a large volume per atom in our tests, it missed measured formation enthalpies by 0.06 eV per atom and volumes by 1.7% on average. Its competing phases and elements may have used any of our builds. Put on one zero, their energies agreed within 0.13 meV per atom in nine of ten, but about one magnetic run in fifty ended in another state."}, "notes": ["A learned potential took the relaxation's first steps, and DFT finished it. No distortion of lower symmetry was looked for, except any that an order of spins or orbitals brings, so the crystal may be unstable against one.", "The hull is built from a list of measured and predicted phases of these elements, in the same method. Most of those were relaxed by a learned potential and then loosely by DFT, which in a few left the potential's cell as it was.", "Without spin–orbit coupling, which lowers free atoms of Tl, Pb, Bi and Po, the cohesive energy is too high.", "The states at the Fermi level are averaged over about 0.1 eV.", "Our list of phases has no other structure of this formula, so none was compared."], "structure": {"cell": {"a": 4.216, "b": 14.927, "c": 4.53}, "sites": [["Sr", "4i", 0, 0.1287, 0], ["Ge", "4j", 0, 0.2978, 0.5], ["Bi", "2c", 0.5, 0, 0.5]], "relaxed_in": "r²SCAN+rVV10", "before_relaxation": {"source": "a calculated one, made by putting other elements into a structure from the Materials Project or the Crystallography Open Database and relaxing it with the learned potential PET-OMat", "space_group": "Cmmm", "cell": {"a": 4.178, "b": 15.353, "c": 4.632}, "sites": [["Sr", "4i", 0, 0.1328, 0], ["Ge", "4j", 0, 0.2983, 0.5], ["Bi", "2c", 0.5, 0, 0.5]]}}, "values": {"formation_energy_eV_per_atom": -0.723, "energy_above_hull_meV_per_atom": 43, "cohesive_energy_eV_per_atom": 3.63, "band_gap_eV": 0.0, "states_at_fermi_level_per_eV_per_atom": 0.39, "unenhanced_sommerfeld_coefficient_mJ_per_K2_per_mol_of_atoms": 0.91, "density_g_per_cm3": 6.17, "volume_Å3_per_atom": 28.51, "magnetic_order": "none", "formation_energy_with_spin_orbit_eV_per_atom": -0.721, "band_gap_with_spin_orbit_eV": 0.0, "states_at_fermi_level_with_spin_orbit_per_eV_per_atom": 0.44, "dimensions_of_bonding": 3, "is_polar": false, "nearest_neighbours_Å": {"Ge–Ge": 2.54, "Ge–Bi": 3.02, "Sr–Ge": 3.28}, "neighbours": {"Sr": "6 Ge (4 at 3.28 and 2 at 3.39 Å), 4 Bi at 3.64 Å and 1 Sr at 3.84 Å", "Ge": "2 Ge at 2.54 Å (112° apart), 1 Bi at 3.02 Å and 6 Sr (4 at 3.28 and 2 at 3.39 Å)", "Bi": "2 Ge at 3.02 Å (180° apart) and 8 Sr at 3.64 Å"}, "lowest_mixture_of_other_formulas": [{"formula": "SrGe2", "space_group": "P-3m1", "share_of_atoms": 0.54, "formation_energy_eV_per_atom": -0.594, "structure_is_from": "the Materials Project"}, {"formula": "Sr11Bi10", "space_group": "I4/mmm", "share_of_atoms": 0.42, "formation_energy_eV_per_atom": -1.06, "structure_is_from": "the Materials Project"}, {"formula": "Ge", "share_of_atoms": 0.04}], "energy_above_that_mixture_meV_per_atom": 43}, "notes_on_the_results": {"notes": ["The values with spin–orbit coupling rest on a further run, with no atom moved. All the others leave it out. The coupling's change in the states at the Fermi level is only rough, above all near a band's edge, since its tetrahedra aren't corrected for the bands' curvature.", "The formation energy is relative to fcc Sr (ferromagnetic in r²SCAN+rVV10, unlike the real metal; the moments lower that metal by about 8 meV per Sr atom), diamond Ge and rhombohedral Bi.", "No moments survive from a start with parallel spins."]}, "run_times": {"relaxation_and_ground_state": ["r²SCAN+rVV10 single point, 4 runs (5 atoms): from 6 s (72 k-points, spin-polarised) to 16 s (672 k-points) on 4 vCPUs, summing to 39 s.", "r²SCAN+rVV10 relaxation (5 atoms, 280 k-points, 7 steps): 8 s on 16 vCPUs (AMD EPYC).", "r²SCAN+rVV10 relaxation (5 atoms, 672 k-points, 5 steps): 53 s on 4 vCPUs (Intel Xeon Platinum 8259CL).", "r²SCAN+rVV10 single point with band energies (5 atoms, 336 k-points, bands at 301 k-points): 24 s on 4 vCPUs (Intel Xeon Platinum 8259CL).", "r²SCAN+rVV10 single point with density of states (5 atoms, 189 k-points, 1,512-point k-mesh for the density of states): 6 s on 16 vCPUs (AMD EPYC).", "r²SCAN+rVV10+SOC single point with density of states (5 atoms, 189 k-points, 1,512-point k-mesh for the density of states): 15 s on 16 vCPUs (AMD EPYC).", "Together these used 15 vCPU-minutes."]}}